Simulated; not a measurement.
{"formula": "Ag4InBi", "space_group": "F-43m", "property": "optical response and colour of a metal", "method": {"name": "r²SCAN", "program": "dft", "known_error": "In our tests on 21 metals, its reflectance near 633 nm missed the measured one by 4 percentage points in the median, but by 19 to 28 in copper, TiN and AuAl₂, and in an earlier test by 38 in VN."}, "notes": ["The spectrum is that of independent particles, without local fields or spin–orbit coupling. The free electrons' damping isn't calculated, but taken as 0.1 eV. The transitions between bands are smeared by 0.1 eV, and their lifetimes, which would smooth peaks and dips, are left out.", "A reflectance is a flat surface's at normal incidence, and the colour is that of its mirror reflection in daylight. They and ε are means over polarisations. The film is free-standing and has that mean ε, and the sunlight is AM1.5G. The sphere is far smaller than the wavelength, and a value for a range is a mean over photon energy. The dip is the lowest clear local minimum from 390 to 750 nm, and its place is only rough.", "r²SCAN puts the filled d bands of Ag too high, so any transitions from them begin too low, in a true metal by some tenths of an eV.", "The lowest plasmon is taken as the first energy at which ε₁ rises through zero with an ε₂ under 2, or under 5 if that zero is sharp. The strongest peak of energy loss can lie far higher. Over 8 eV ε₁ often grazes zero, so the plasmon can be many eV wide, and another zero could have counted. Its energy hasn't been tested against measurement."], "values": {"unscreened_plasma_energy_of_free_electrons_eV": 5.78, "lowest_plasmon_eV": 9.7, "interband_onset_eV": null, "reflectance_percent": {"450 nm": 68, "550 nm": 63, "633 nm": 61, "650 nm": 61}, "permittivity_at_633_nm": {"ε1": -6.0, "ε2": 22}, "dip_in_reflectance": {"wavelength_nm": 650, "reflectance_percent": 61}, "interband_ε2": {"0.5 eV": 108, "0.75 eV": 73, "1 eV": 36, "1.25 eV": 23, "1.5 eV": 18, "2 eV": 22, "3 eV": 11, "5 eV": 4.3}, "plasmonic_quality_−ε1/ε2_at_633_nm": 0.28, "colour_CIELAB": {"L*": 84, "a*": -2, "b*": -4, "C*": 4}, "sunlight_absorbed_by_an_opaque_piece_percent": 29, "daylight_through_a_10_nm_film_percent": 18, "absorption_of_a_small_sphere_in_water_um2_per_um3": {"400 to 700 nm": 13, "700 to 1350 nm": 4.5}, "mean_interband_ε2_from_800_to_2500_nm": 46}, "structure": {"cell": {"a": 7.941}, "sites": [["Ag", "16e", 0.6252, 0.6252, 0.6252], ["In", "4a", 0, 0, 0], ["Bi", "4c", 0.25, 0.25, 0.25]], "relaxed_in": "r²SCAN", "starting_structure": "a calculated one from the Alexandria database"}, "ground_state": {"method": "r²SCAN", "program": "dft", "energy_above_hull_meV_per_atom": 95, "magnetic_order": "none"}, "notes_on_the_results": {"notes": ["With the transitions between bands, the lowest plasmon lies at 9.70 eV, where the mean ε₁ rises through zero and ε₂, with the free electrons' part, is 1.5.", "Up to 8 eV, the mean ε₂ of the transitions between bands has a local peak of 23 at 2.2 eV. It is already over 1 at 0.3 eV, the lowest energy that is looked at, so no onset is given. A clear window, in which it stays under 1 just above the plasmon, is looked for only where the plasmon lies under 5 eV.", "The absorption of a small sphere of it in water has no strong, clear peak between 0.5 and 5 eV, but rises to 125 μm² per μm³ by 5 eV. The sphere's plasmon needs ε₁ near −3.5 and a small ε₂."]}, "run_times": {"this_property": ["r²SCAN single point with independent-particle optics (6 atoms, 8×8×8 k-mesh, 90 bands, k·p interpolation between the k-points): 33 s on 4 vCPUs (AMD EPYC)."]}}